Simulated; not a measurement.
{"formula": "Cu2CdGeTe4", "space_group": "I-42m", "property": "core-level shift in X-ray photoemission", "of": {"line": "Ge 3d", "reference": "germanium, in space group 227"}, "method": {"name": "r²SCAN without spin–orbit coupling, with a core electron taken out of one atom in a supercell of 64 atoms, and the valence electrons relaxed (ΔSCF). Our own script subtracts the reference crystal's result", "program": "VASP 6.6.1, with our DFT code and pydefect 0.10.1 for a charged supercell's images", "known_error": "In our tests on 31 lines of mostly covalent crystals with a gap and no oxygen or halogen, it missed the measured shifts by 0.3 eV on average, usually too high, and by about 0.9 in diamond, AlN and ZnS, while in ionic oxides most shifts were about 1 eV too high."}, "notes": ["The hole leaves the supercell charged. The screening part includes a correction of +0.11 eV for its periodic images, with the electrons' permittivity of 14.5 to 16.5 that our DFT code gives in r²SCAN.", "Counted from the valence band's top, as the known error's measurements of such crystals are too, a shift tells as much of that top as of the atom's charge. Counted from the Fermi level, as most spectra are, the line would lie higher by up to that top's real distance from the conduction band. The top is r²SCAN's, whose error differs between kinds of state, so a small shift between two crystals with unlike tops may be the functional's.", "If the valence band's top is mainly of the p states of Te, spin–orbit coupling would raise it, and the shift with it, by tenths of an eV.", "The reference is counted from its valence band's top, so the shift is higher than it would be from its Fermi level, by up to its gap. The reference's hole is corrected for its periodic images, and that is subtracted with it.", "A positive shift is a higher binding energy than the reference's. The initial-state part is from the level's depth in the ground state, and the screening part is positive where the hole is screened less well than in the reference. Satellites, vibrations and surfaces are left out.", "The level's depth is from the crystal's own cell, and the screening part from two runs of the supercell with the same settings, with the hole and without. There the hole's atom is a species of its own, and the others may have softer PAW files.", "The reference was calculated at its measured structure.", "The remaining notes are on the crystal's structure and ground state.", "r²SCAN+rVV10 puts Cu's and Ag's filled d levels too high, so such a compound's gap is typically 0.6 to 1.1 eV too narrow, and can close.", "With spin–orbit coupling a gap in r²SCAN+rVV10 is usually too narrow, so it needn't be nearer the real one than the gap without."], "caution": "Some of these results are doubtful; see the notes after them.", "values": {"binding_energy_from_the_valence_band_top_eV": 30.12, "binding_energy_shift_eV": 0.76, "initial_state_part_eV": 0.94, "screening_part_eV": -0.18, "counted_from": "the valence band's top", "reference_counted_from": "the valence band's top"}, "structure": {"cell": {"a": 6.151, "c": 11.914}, "sites": [["Cu", "4d", 0, 0.5, 0.25], ["Cd", "2a", 0, 0, 0], ["Ge", "2b", 0, 0, 0.5], ["Te", "8i", 0.2359, 0.2359, 0.3623]], "relaxed_in": "r²SCAN+rVV10", "starting_structure": "a calculated one from the Materials Project"}, "ground_state": {"method": "r²SCAN+rVV10", "program": "our DFT code", "energy_above_hull_meV_per_atom": 13, "magnetic_order": "none"}, "notes_on_the_results": {"notes": ["In r²SCAN, whose gaps are usually too narrow, the hole pulls an empty level down to the valence band, and 0.1 electrons fall into it. That makes the energy less sure than usual. If a real hole does so too, its line has satellites, and this is the energy of its best screened part."]}, "run_times": {"this_property": ["Our DFT code, r²SCAN DFPT permittivity and Born charges with their ground state (8 atoms, 147 k-points, 10×10×10 k-mesh for the density and further k-points of its own for the field's response): 66 s on 16 vCPUs (AMD EPYC).", "Our DFT code, r²SCAN DFPT permittivity and Born charges with their ground state (2 atoms, 9×9×9 k-mesh, 9×9×9 k-mesh for the density and further k-points of its own for the field's response): 6 s on 4 vCPUs (AMD EPYC).", "pydefect, image-charge correction, 2 runs: 2 to 3 s each on 4 vCPUs (AMD EPYC).", "Its runs, timed or not, include those on its reference."]}}